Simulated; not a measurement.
{"formula": "C12H17ClFNO", "space_group": "P2_1", "property": "band gap under pressure", "method": {"name": "r²SCAN+rVV10, from cells of slightly less and more volume with the shape and atoms relaxed, at 0 K", "program": "dft", "known_error": "In our tests of r²SCAN on nine mostly stiff crystals without moments, the gap's dE/d ln V was on average 1.0 eV from the measured one and its dE/dP 7 meV per GPa, though a soft crystal's error per GPa can be many times that."}, "notes": ["Its molecules, chains or layers are only weakly bound to one another, so the modulus, and any slope per GPa, is rough.", "The remaining notes are on the crystal's structure and ground state.", "In a crystal of molecules, the gap in r²SCAN+rVV10 was typically 35 to 45% narrower than by G₀W₀ in our tests."], "structure": {"cell": {"a": 7.678, "b": 5.866, "c": 12.879, "beta": 96.36}, "sites": [["C", "2a", 0.037, 0, 0.1652], ["C", "2a", 0.0503, 0.443, 0.6508], ["C", "2a", 0.0926, 0.8566, 0.089], ["C", "2a", 0.1006, 0.4153, 0.7691], ["C", "2a", 0.1139, 0.2153, 0.1792], ["C", "2a", 0.1269, 0.8385, 0.3866], ["C", "2a", 0.188, 0.3285, 0.5923], ["C", "2a", 0.2221, 0.9234, 0.0281], ["C", "2a", 0.2459, 0.2843, 0.1201], ["C", "2a", 0.2816, 0.5229, 0.7979], ["C", "2a", 0.297, 0.1357, 0.0459], ["C", "2a", 0.418, 0.4012, 0.7417], ["H", "2a", 0.0344, 0.6889, 0.0769], ["H", "2a", 0.0436, 0.6255, 0.6314], ["H", "2a", 0.0743, 0.3318, 0.2376], ["H", "2a", 0.1143, 0.2317, 0.7842], ["H", "2a", 0.1545, 0.8585, 0.4717], ["H", "2a", 0.1639, 0.3592, 0.5084], ["H", "2a", 0.1892, 0.1452, 0.6067], ["H", "2a", 0.2428, 0.5447, 0.3672], ["H", "2a", 0.2298, 0.9305, 0.3511], ["H", "2a", 0.2657, 0.8131, 0.969], ["H", "2a", 0.2787, 0.7048, 0.7778], ["H", "2a", 0.3089, 0.449, 0.1322], ["H", "2a", 0.3209, 0.5081, 0.8816], ["H", "2a", 0.3903, 0.5755, 0.6016], ["H", "2a", 0.4276, 0.2213, 0.7632], ["H", "2a", 0.4519, 0.3063, 0.5898], ["H", "2a", 0.4532, 0.9802, 0.2429], ["O", "2a", 0.1229, 0.6047, 0.3579], ["N", "2a", 0.3692, 0.4099, 0.6264], ["Cl", "2a", 0.4943, 0.4048, 0.3958], ["F", "2a", 0.4261, 0.1993, 0.988]], "relaxed_in": "r²SCAN+rVV10", "starting_structure": "a measured one from the Crystallography Open Database"}, "values": {"gap_slope_with_pressure_meV_per_GPa": -88.5, "gap_slope_with_log_volume_eV": 1.26, "least_direct_gap_slope_with_log_volume_eV": 1.23, "hydrostatic_bulk_modulus_GPa": 14.3}, "ground_state": {"method": "r²SCAN+rVV10", "program": "dft", "energy_above_hull_meV_per_atom": 151, "band_gap_eV": 4.37, "magnetic_order": "none"}, "notes_on_the_results": {"notes": ["With 2% less and more volume (steps of 0.02 in ln V), and the shape and atoms relaxed, the pressure changes by +0.31 and −0.26 GPa, which is a bulk modulus of 14.3 GPa. Each 1% of volume changes a by 0.14%, b by 0.25% and c by 0.58%, and the angles too.", "The r²SCAN+rVV10 gap changes by −24 meV when squeezed and by +26 meV when stretched, so dE/d ln V is 1.26 eV and dE/dP is −88.5 meV per GPa.", "The least direct gap changes by −23 meV when squeezed and by +26 meV when stretched, so its dE/d ln V is 1.23 eV and its dE/dP is −86.5 meV per GPa.", "The remaining notes are on the crystal's structure and ground state.", "Its volume ends 6% smaller than in the measured structure from which it began. The calculation leaves out thermal and zero-point expansion."]}, "run_times": {"this_property": ["r²SCAN+rVV10 relaxation in a fixed cell, 9 runs (66 atoms, 80 k-points): from 95 s (4 steps) to 4.7 min (10 steps) on 16 vCPUs (Intel Xeon), summing to 25 min.", "r²SCAN+rVV10 single point with band energies, 3 runs (66 atoms, 18 k-points): from 24 s (bands at 33 k-points) to 36 s (bands at 32 k-points) on 16 vCPUs (Intel Xeon), summing to 85 s.", "Together these used 7.0 vCPU-hours."]}}